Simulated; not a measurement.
{"formula": "LiScZrS4", "space_group": "Imma", "property": "orbital make-up of the electronic states", "method": {"name": "r²SCAN, with Löwdin's projections of the states", "program": "our DFT code", "known_error": "In our tests on 61 crystals, our DFT code and VASP agreed within 0.05 eV on a centre and 1 point on a share nine times in ten, but another choice of orbitals often changes a share by 10 to 60% of itself, and typically moves a centre by 0.1 eV, or by 0.3 for an early metal's d and 0.7 for a metal's p."}, "notes": ["Our DFT code projects the states on free atoms' orbitals, made orthogonal by Löwdin's method, and our own script averages over energy, so counts and shares are approximate.", "A shell's centre is the mean energy of the middle 80% of its filled states, over all its element's atoms, and its marks are the means around their 10% and 90% points. Its count includes its share of the bonds, so a formally empty shell has one too.", "Energies are from the valence-band top, and states are counted down to −17 eV. A shell may have gaps between its marks, so its centre is a mean and needn't be a level. Weight in a distant band can pull a mark far out, and the centre too.", "The shares of the highest filled and the lowest empty state are means over any states that are degenerate with them. Those within 0.3 eV can differ, since a flatter band nearby can outweigh that state.", "The rest of the states lies in shells that aren't named, such as most elements' outer s, or in no orbital, as between the atoms. Most metals' empty p shells aren't projected on, so their neighbours' counts and shares take in part of that weight.", "The d shell of Sc is wide enough to take in part of the neighbours' states, so its weight in the filled states can be too high.", "The remaining notes are on the crystal's structure and ground state.", "The gap in r²SCAN is typically 20 to 30% too narrow, by our tests."], "values": {"filled_shells": {"Sc 3d": {"electrons_per_atom": 1.6, "centre_eV": null, "lower_mark_eV": null, "upper_mark_eV": -1.1}, "Zr 4d": {"electrons_per_atom": 2.5, "centre_eV": null, "lower_mark_eV": null, "upper_mark_eV": -1.5}, "S 3p": {"electrons_per_atom": 4.8, "centre_eV": -2.0, "lower_mark_eV": -3.4, "upper_mark_eV": -0.7}}, "shares_within_0.3_eV_of_the_valence_band_top_percent": {"S 3p": 94, "Zr 4d": 2, "Sc 3d": 2, "the rest": 2}, "shares_within_0.3_eV_of_the_conduction_band_bottom_percent": {"Zr 4d": 63, "Sc 3d": 23, "S 3p": 9, "the rest": 5}, "shares_of_the_highest_filled_state_percent": {"S 3p": 99, "the rest": 1}, "shares_of_the_lowest_empty_state_percent": {"Zr 4d": 67, "Sc 3d": 24, "S 3p": 4, "the rest": 5}}, "structure": {"cell": {"a": 7.52, "b": 7.513, "c": 10.626}, "sites": [["Li", "4e", 0, 0.25, 0.6188], ["Sc", "4a", 0, 0, 0], ["Zr", "4c", 0.25, 0.25, 0.25], ["S", "8h", 0, 0.0145, 0.2448], ["S", "8i", 0.2347, 0.25, 0.0096]], "relaxed_in": "r²SCAN", "starting_structure": "a calculated one from the Alexandria database"}, "ground_state": {"method": "r²SCAN", "program": "our DFT code", "energy_above_hull_meV_per_atom": 0, "magnetic_order": "none"}, "notes_on_the_results": {"notes": ["Part of Sc 3d lies far down, among the s bands, which pull its lower mark down to −8.9 eV, and can pull its centre too, which comes out at −2.46 eV, so neither is given as a value.", "Part of Zr 4d lies far down, among the s bands, which pull its lower mark down to −9.8 eV, and can pull its centre too, which comes out at −3.21 eV, so neither is given as a value."]}, "run_times": {"this_property": ["Our DFT code, r²SCAN single point with density of states (14 atoms, 5×5×5 k-mesh, 11×11×11 k-mesh for the density of states): 39 s on 16 vCPUs (Intel Xeon)."]}}